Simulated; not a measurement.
{"formula": "Tl2AgBaBr5", "space_group": "Cmc2_1", "property": "electric field gradients and quadrupole couplings", "method": {"name": "r²SCAN+rVV10", "program": "dft", "known_error": "In our tests on 74 crystals, 83 quadrupole couplings of various elements lay typically 10% from the measured ones, and within 25% four times in five, though small ones can be far off."}, "notes": ["The gradients are for atoms at rest. Vzz is the tensor's principal value of largest size. A coupling is the size of eQVzz/h, for the isotope's tabulated quadrupole moment Q (Stone, IAEA, INDC(NDS)-0833, 2021). A site's number counts its element's sites in the structure's order.", "Spin–orbit coupling is left out, which can move the gradients at and beside Tl. In our tests it moved some heavy elements' by next to nothing, and Bi's in Bi₂Se₃ by over half.", "We haven't compared a gradient at Tl1 and Tl2 with measurement, so the known error doesn't cover it.", "The remaining notes are on the crystal's structure and ground state.", "r²SCAN+rVV10 puts Cu's and Ag's filled d levels too high, so such a compound's gap is typically 1 to 2 eV too narrow, and can close.", "With spin–orbit coupling a gap in r²SCAN+rVV10 is usually too narrow, so it needn't be nearer the real one than the gap without."], "caution": "Some of these results are doubtful; see the notes after them.", "values": {"sites": {"Tl1": {"Vzz_1e21_V_per_m2": -7.92, "asymmetry": 0.0}, "Tl2": {"Vzz_1e21_V_per_m2": 6.0, "asymmetry": 0.27}, "Ag": {"Vzz_1e21_V_per_m2": 5.9, "asymmetry": 0.05}, "Ba": {"Vzz_1e21_V_per_m2": 4.55, "asymmetry": 0.43, "isotope": "137Ba", "quadrupole_coupling_size_MHz": 26.0, "highest_NQR_line_MHz": 13.4}, "Br1": {"Vzz_1e21_V_per_m2": 9.31, "asymmetry": 0.63, "Vzz_axis": "along a", "isotope": "79Br", "quadrupole_coupling_size_MHz": 69.5, "highest_NQR_line_MHz": 37.0}, "Br2": {"Vzz_1e21_V_per_m2": 1.83, "asymmetry": 0.92, "Vzz_axis": "along a", "isotope": "79Br", "quadrupole_coupling_size_MHz": 13.7, "highest_NQR_line_MHz": 7.72}, "Br3": {"Vzz_1e21_V_per_m2": 10.1, "asymmetry": 0.21, "Vzz_axis": "towards a neighbouring Ag", "isotope": "79Br", "quadrupole_coupling_size_MHz": 75.5, "highest_NQR_line_MHz": 38.0}, "Br4": {"Vzz_1e21_V_per_m2": -6.82, "asymmetry": 0.2, "Vzz_axis": "at 69° to its shortest bond (to Tl)", "isotope": "79Br", "quadrupole_coupling_size_MHz": 50.9, "highest_NQR_line_MHz": 25.6}, "Br5": {"Vzz_1e21_V_per_m2": 15.9, "asymmetry": 0.46, "Vzz_axis": "towards a neighbouring Ag", "isotope": "79Br", "quadrupole_coupling_size_MHz": 119, "highest_NQR_line_MHz": 61.5}}}, "structure": {"cell": {"a": 4.57, "b": 18.876, "c": 13.3}, "sites": [["Tl", "4a", 0, 0.1024, 0], ["Tl", "4a", 0, 0.1613, 0.3156], ["Ag", "4a", 0, 0.4815, 0.3163], ["Ba", "4a", 0, 0.1526, 0.6067], ["Br", "4a", 0, -0.0044, 0.7167], ["Br", "4a", 0, 0.2694, 0.9726], ["Br", "4a", 0, 0.3359, 0.2834], ["Br", "4a", 0, 0.328, 0.6516], ["Br", "4a", 0, 0.461, 0.9977]], "relaxed_in": "r²SCAN+rVV10", "starting_structure": "a calculated one from the Alexandria database"}, "ground_state": {"method": "r²SCAN+rVV10", "program": "dft", "energy_above_hull_meV_per_atom": 40, "magnetic_order": "none"}, "notes_on_the_results": {"notes": ["By Löwdin's projections, Br1's p orbital along the axis of Vzz holds 1.81 electrons, and the two across it 1.82 each on average; Br3's p orbital along the axis of Vzz holds 1.78 electrons, and the two across it 1.83 each on average; Br5's p orbital along the axis of Vzz holds 1.76 electrons, and the two across it 1.85 each on average. These counts move charge from anions to cations, so they compare only between sites with like neighbours, and to about 0.03 electron. In our tests an imbalance of under 0.2 electron followed the gradient poorly.", "Where the asymmetry is near 1, Vzz's sign and axis say little.", "The remaining notes are on the crystal's structure and ground state.", "The crystal's relaxation moved far from the starting structure."]}, "run_times": {"this_property": ["r²SCAN+rVV10 single point with electric field gradients (18 atoms, 80 k-points): 40 s on 16 vCPUs (Intel Xeon).", "r²SCAN+rVV10 single point (18 atoms, 80 k-points): 28 s on 16 vCPUs (Intel Xeon).", "Together these used 18 vCPU-minutes."]}}